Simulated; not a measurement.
{"formula": "BaGe2P2", "space_group": "P4_2mc", "property": "band gap under pressure", "method": {"name": "r²SCAN, from cells of slightly less and more volume with the shape and atoms relaxed, at 0 K", "program": "dft", "known_error": "In our tests of r²SCAN on nine mostly stiff crystals without moments, the gap's dE/d ln V was on average 1.0 eV from the measured one and its dE/dP 7 meV per GPa, though a soft crystal's error per GPa can be many times that."}, "caution": "Some of these results are doubtful; see the notes after them.", "structure": {"cell": {"a": 7.66, "c": 8.54}, "sites": [["Ba", "2a", 0, 0, 0], ["Ba", "2c", 0, 0.5, 0.0287], ["Ge", "4e", 0.1666, 0.5, 0.6174], ["Ge", "4e", 0.3321, 0.5, 0.369], ["P", "8f", 0.2349, 0.2503, 0.7588]], "relaxed_in": "r²SCAN", "starting_structure": "a measured one from the Crystallography Open Database"}, "values": {"gap_slope_with_pressure_meV_per_GPa": -3.2, "gap_slope_with_log_volume_eV": 0.17, "least_direct_gap_slope_with_log_volume_eV": 2.12, "hydrostatic_bulk_modulus_GPa": 53.8}, "ground_state": {"method": "r²SCAN", "program": "dft", "energy_above_hull_meV_per_atom": 0, "band_gap_eV": 0.87, "magnetic_order": "none"}, "notes_on_the_results": {"notes": ["With 2% less and more volume (steps of 0.02 in ln V), and the shape and atoms relaxed, the pressure changes by +1.13 and −1.03 GPa, which is a bulk modulus of 53.8 GPa. Each 1% of volume changes a by 0.34% and c by 0.33%.", "The r²SCAN gap changes by −6 meV when squeezed and by +1 meV when stretched, so dE/d ln V is 0.17 eV and dE/dP is −3.2 meV per GPa. The two sides differ, so that slope is rough.", "The least direct gap changes by −44 meV when squeezed and by +41 meV when stretched, so its dE/d ln V is 2.12 eV and its dE/dP is −39.5 meV per GPa.", "A slope of under 1 eV in the volume is within the method's error, so even its sign is unsure.", "The remaining notes are on the crystal's structure and ground state.", "At its size, the gap in r²SCAN is typically 20 to 40% too narrow, by our tests, and can be under half the real one."]}, "run_times": {"this_property": ["r²SCAN relaxation in a fixed cell, 5 runs (20 atoms, 5×5×5 k-mesh): from 28 s to 55 s (both of those: 3 steps) on 16 vCPUs (AMD EPYC), summing to 3.5 min.", "r²SCAN single point with band energies, 3 runs (20 atoms, 48 k-points, bands at 23 k-points): 16 to 25 s each on 16 vCPUs (AMD EPYC), summing to 65 s.", "Together these used 73 vCPU-minutes."]}}